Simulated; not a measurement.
{"formula": "AgGaAl4S8", "space_group": "P-42m", "property": "electric field gradients and quadrupole couplings", "method": {"name": "r²SCAN", "program": "dft", "known_error": "In our tests on 74 crystals, 83 quadrupole couplings of various elements lay typically 10% from the measured ones, and within 25% four times in five, though small ones can be far off."}, "notes": ["The gradients are for atoms at rest. Vzz is the tensor's principal value of largest size. A coupling is the size of eQVzz/h, for the isotope's tabulated quadrupole moment Q (Stone, IAEA, INDC(NDS)-0833, 2021). A site's number counts its element's sites in the structure's order.", "The remaining notes are on the crystal's structure and ground state.", "r²SCAN puts Cu's and Ag's filled d levels too high, so such a compound's gap is typically 0.6 to 1.1 eV too narrow, and can close."], "structure": {"cell": {"a": 5.198, "c": 11.251}, "sites": [["Ag", "1a", 0, 0, 0], ["Ga", "1b", 0.5, 0.5, 0.5], ["Al", "4m", 0, 0.5, 0.2605], ["S", "4n", 0.2408, 0.2408, 0.3871], ["S", "4n", 0.2595, 0.2595, 0.8501]], "relaxed_in": "r²SCAN", "starting_structure": "a calculated one, made by putting other elements into a structure from the Materials Project or the Crystallography Open Database and relaxing it with the learned potential PET-OMat"}, "values": {"sites": {"Ag": {"Vzz_1e21_V_per_m2": -6.28, "asymmetry": 0.0}, "Ga": {"Vzz_1e21_V_per_m2": -0.94, "asymmetry": 0.0, "isotope": "69Ga", "quadrupole_coupling_size_MHz": 3.88, "highest_NQR_line_MHz": 1.94}, "Al": {"Vzz_1e21_V_per_m2": -2.18, "asymmetry": 0.36, "Vzz_axis": "at right angles to c", "isotope": "27Al", "quadrupole_coupling_size_MHz": 7.74, "highest_NQR_line_MHz": 2.27}, "S1": {"Vzz_1e21_V_per_m2": -9.4, "asymmetry": 0.58, "isotope": "33S", "quadrupole_coupling_size_MHz": 15.8, "highest_NQR_line_MHz": 8.32}, "S2": {"Vzz_1e21_V_per_m2": -8.48, "asymmetry": 0.55, "isotope": "33S", "quadrupole_coupling_size_MHz": 14.2, "highest_NQR_line_MHz": 7.47}}}, "ground_state": {"method": "r²SCAN", "program": "dft", "energy_above_hull_meV_per_atom": 16, "magnetic_order": "none"}, "notes_on_the_results": {"notes": ["By Löwdin's projections, Al's p orbital along the axis of Vzz holds 0.55 electrons, and the two across it 0.52 each on average. These counts move charge from anions to cations, so they compare only between sites with like neighbours, and to about 0.03 electron. In our tests an imbalance of under 0.2 electron followed the gradient poorly."]}, "run_times": {"this_property": ["r²SCAN single point with electric field gradients (14 atoms, 128 k-points): 11 s on 4 vCPUs (AMD EPYC).", "r²SCAN single point (14 atoms, 128 k-points): 14 s on 4 vCPUs (AMD EPYC).", "Together these used 1.7 vCPU-minutes."]}}